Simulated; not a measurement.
{"formula": "Mg2CdTe3", "space_group": "Cc", "property": "electronic permittivity and Born charges", "method": {"name": "HSE06 perturbation theory, with the ions held, on the structure from r²SCAN+rVV10", "program": "dft", "known_error": "In our tests of HSE06 on 19 crystals without moments, the electronic permittivity was typically 2% from the measured one, and at worst 35% too low."}, "notes": ["Those differ slightly, which adds to the error of any difference between the runs, and can by itself fail a check.", "The indices and the reflectance, at normal incidence, hold well below the gap and above the vibrations, and the polarisability is by Clausius and Mossotti's relation. A single permittivity is a mean over directions, and the single index and the reflectance follow from the mean electronic permittivity. The principal indices are listed lowest first, and the birefringence is their spread.", "Tensors have x along a and y in the plane of a and b, and a Born tensor is that of the atom at its site's listed position, with a row for each direction of the field. An element's sites are numbered in the structure's order.", "The structure's stability wasn't tested in HSE06.", "The values leave out spin–orbit coupling.", "The remaining notes are on the crystal's structure and ground state.", "The gap in r²SCAN+rVV10 is typically 20 to 30% too narrow, by our tests.", "With spin–orbit coupling a gap in r²SCAN+rVV10 is usually too narrow, so it needn't be nearer the real one than the gap without."], "caution": "Some of these results are doubtful; see the notes after them.", "structure": {"cell": {"a": 7.914, "b": 13.713, "c": 7.921, "beta": 109.45}, "sites": [["Mg", "4a", 0, 0.0831, 0], ["Mg", "4a", 0.0017, 0.2495, 0.5001], ["Cd", "4a", 0.0016, 0.4161, 1.0007], ["Te", "4a", 0.3733, 0.0853, 0.122], ["Te", "4a", 0.3748, 0.2524, 0.6272], ["Te", "4a", 0.3806, 0.4166, 0.1272]], "relaxed_in": "r²SCAN+rVV10", "starting_structure": "a calculated one from the Alexandria database"}, "values": {"electronic_permittivity": 5.54, "refractive_index": 2.35, "principal_refractive_indices": [2.35, 2.354, 2.355], "birefringence": 0.005, "reflectance_below_the_gap": 0.163, "electronic_polarisability_Å3_per_formula_unit": 29.1, "electronic_permittivity_tensor": [[5.53, 0, -0.01], [0, 5.54, 0], [-0.01, 0, 5.54]], "born_charges_e": [{"site": "Mg1", "mean": 1.93, "tensor": [[1.93, 0.13, 0.07], [-0.14, 1.96, -0.01], [0.08, 0.01, 1.92]]}, {"site": "Mg2", "mean": 1.94, "tensor": [[1.95, 0.11, -0.04], [-0.16, 1.94, -0.11], [-0.04, 0.12, 1.92]]}, {"site": "Cd", "mean": 2.13, "tensor": [[2.12, -0.01, -0.02], [-0.01, 2.11, -0.09], [-0.03, 0.1, 2.16]]}, {"site": "Te1", "mean": -2.02, "tensor": [[-2.0, 0.01, -0.01], [0.01, -1.99, 0], [0, 0.01, -2.07]]}, {"site": "Te2", "mean": -1.99, "tensor": [[-1.98, 0.03, 0.03], [0.01, -2.02, -0.04], [0.04, 0, -1.97]]}, {"site": "Te3", "mean": -1.99, "tensor": [[-2.01, 0.02, -0.03], [0, -1.99, -0.02], [-0.05, -0.01, -1.97]]}]}, "ground_state": {"method": "r²SCAN+rVV10", "program": "dft", "energy_above_hull_meV_per_atom": 2, "magnetic_order": "none"}, "notes_on_the_results": {"notes": ["The field's k-mesh was a little too coarse. So HSE06's response is corrected by two thirds of the change that r²SCAN shows from that mesh to a converged one, since HSE06's electronic permittivity changed by about that share in our tests. Uncorrected, the mean electronic permittivity is 5.41."]}, "run_times": {"this_property": ["HSE06 single point (12 atoms, 18 k-points): 35 s on 16 vCPUs (AMD EPYC).", "HSE06 DFPT permittivity and Born charges with their ground state (12 atoms, 18 k-points): 12 min on 32 vCPUs (AMD EPYC).", "r²SCAN DFPT permittivity and Born charges with their ground state (12 atoms, 18 k-points): 1.7 min on 16 vCPUs (AMD EPYC).", "r²SCAN DFPT permittivity and Born charges with their ground state (12 atoms, 36 k-points, further k-points of its own for the field's response): 88 s on 16 vCPUs (AMD EPYC).", "Together these used 7.5 vCPU-hours."]}}